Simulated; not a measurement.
{"formula": "Ru2FeSn", "space_group": "Fm-3m", "property": "plasma frequency and Fermi velocity", "method": {"name": "r²SCAN", "program": "The DFT code and BoltzTraP2 26.3.1", "known_error": "In our tests on 28 metals, its plasma frequencies missed the measured ones by 13% in the median and were mostly too high, most of all in the magnets Fe and FeSn, at 1.7 and 2.6 times the measured."}, "notes": ["BoltzTraP2 interpolated the bands from 120 irreducible k-points. The sums over the Fermi surface are at 300 K, without spin–orbit coupling. The plasma frequency is Drude's, unscreened. All electrons are taken to have one mean free path λ, which isn't calculated. Correlations that make electrons heavier are left out.", "These are the figures of the magnetic order that is given, and can change much with that order.", "The remaining notes are on the crystal's structure and ground state.", "r²SCAN can give a metal moments that are too large, or that the real one lacks, and can choose the wrong order."], "structure": {"cell": {"a": 6.184}, "sites": [["Ru", "8c", 0.25, 0.25, 0.25], ["Fe", "4a", 0, 0, 0], ["Sn", "4b", 0.5, 0.5, 0.5]], "relaxed_in": "r²SCAN", "starting_structure": "a measured one from the Crystallography Open Database"}, "values": {"plasma_frequency_eV": 4.82, "rms_fermi_velocity_1e5_m_per_s": 5.27, "resistivity_times_mean_free_path_1e-16_ohm_m2": 12.9, "spin_polarisation_of_current_percent": 63}, "ground_state": {"method": "r²SCAN", "program": "dft", "energy_above_hull_meV_per_atom": 0, "magnetic_order": "ferromagnetic"}, "notes_on_the_results": {"notes": ["The mean plasma frequency is 4.36 eV for the majority spin and 2.06 eV for the minority spin, which add in squares. In these sums the two spins have 0.25 and 0.22 states per eV and atom, with root-mean-square velocities of 6.56 and 3.28 × 10⁵ m/s. With one relaxation time, the current's spin polarisation is 63%, in favour of the majority spin."]}, "run_times": {"this_property": ["r²SCAN single point with band energies, 3 runs (4 atoms, 15×15×15 k-mesh, spin-polarised): from 12 s (bands at 56 k-points) to 22 s (bands at 120 k-points) on 4 vCPUs, summing to 51 s.", "BoltzTraP2, band interpolation and Boltzmann transport, 2 runs (4 atoms, 9 bands): 13 s (56 irreducible k-points) and 14 s (120 irreducible k-points) on 4 vCPUs (AMD EPYC).", "Together these used 5.2 vCPU-minutes."]}}